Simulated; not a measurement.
{"formula": "CrSn2F6", "space_group": "P-1", "property": "refractive index and optical absorption", "method": {"name": "r²SCAN+U+rVV10 by independent particles, moved to HSE06's gap, without excitons, local fields, phonons or spin–orbit coupling", "program": "dft", "known_error": "We have no test on magnets, and in our tests on 54 other crystals with direct gaps over 1.2 eV, it missed the refractive index measured below the gap by 3% on average."}, "notes": ["In a magnet one shift for all transitions is crude, and those within an ion's own shell, which colour many such crystals, are missing. Local fields would lower the index and the absorption most for light polarised perpendicular to its layers. In our tests on four layered semiconductors, that index less the one within the layers was 0.2 to 0.6 too high, so a large birefringence may be half the real one, and a small one many times too small or of the wrong sign.", "The onsets share the error of HSE06's gap. In our tests on 44 magnetic insulators of 3d metals, HSE06 missed the measured gap, mostly an edge of absorption, by 0.7 eV on average, and was usually too wide.", "The remaining notes are on the crystal's structure and ground state.", "In our tests on five chlorides and bromides, the gap in r²SCAN with a U was up to 1.5 eV too narrow. We have tested no fluoride, whose gap may be several eV too narrow.", "r²SCAN+U+rVV10 can choose the wrong magnetic order, or give one to a crystal that really has none."], "caution": "The crystal's structure or ground state is in some doubt; see the notes after the results.", "values": {"refractive_index_at_long_wavelengths": 1.8, "electronic_permittivity": 3.22, "refractive_index_at_589_nm": 1.84, "refractive_index_at_589_nm_by_polarisation": {"at 30° from a": 1.77, "at 59° from c": 1.83, "at 31° from c": 1.93}, "birefringence_at_long_wavelengths": 0.125, "birefringence_at_589_nm": 0.157, "abbe_number": 23, "onset_of_direct_absorption_at_1_per_μm_eV": 4.09, "onset_above_band_gap_eV": 0.0, "onset_of_direct_absorption_at_10_per_μm_eV": 4.49, "direct_absorption_at_589_nm_per_μm": 0, "efficiency_of_an_ideal_solar_cell_0.5_μm_thick_by_direct_absorption_percent": 0.0}, "structure": {"cell": {"a": 4.333, "b": 5.299, "c": 6.578, "alpha": 111.66, "beta": 98.27, "gamma": 91.94}, "sites": [["Cr", "1a", 0, 0, 0], ["Sn", "2i", 0.3865, 0.3245, 0.6703], ["F", "2i", 0.2232, 0.3261, 0.2355], ["F", "2i", 0.303, 0.7743, 0.0847], ["F", "2i", 0.2857, 0.8573, 0.5387]], "relaxed_in": "r²SCAN+U+rVV10 (U = 1 eV on Cr)", "starting_structure": "a calculated one from the Alexandria database"}, "ground_state": {"method": "r²SCAN+U+rVV10", "program": "dft", "energy_above_hull_meV_per_atom": 110, "magnetic_order": "antiferromagnetic", "kind_of_order_is_decided_in_this_method": false}, "notes_on_the_results": {"notes": ["Every transition is moved up by 1.05 eV, which makes the least direct gap 4.09 eV, as in HSE06. That is also its band gap.", "The transition across r²SCAN+U+rVV10's least direct gap is weak: its Kane energy 2|p|²/m is 0.30 eV, as a mean over polarisations. The first transition at that point whose mean Kane energy is 1 eV or more lies 1.16 eV higher.", "Some polarisation reaches 1 per μm at 4.09 eV, and at 4.52 eV all of them do, a spread of 0.43 eV. The first polarisation lies at 45° from a and the last at 40° from b, 87° apart.", "Up to 11 eV, the mean ε₂, smoothed by 0.1 eV, has peaks of 1.2 at 4.7 eV, 3.3 at 6.1 eV, 3.3 at 7.1 eV and 3.4 at 9.3 eV.", "The remaining notes are on the crystal's structure and ground state.", "Started from a learned potential's guess instead, DFT relaxes the crystal into another form, with space group P-1 and 15.39 Å³ per atom, which is 16 meV per atom lower, and which the energy above the hull doesn't count."]}, "run_times": {"this_property": ["HSE06 single point with band energies (18 atoms, 3×3×3 k-mesh, bands at 9 k-points, spin-polarised): 33 s on 16 vCPUs (AMD EPYC).", "r²SCAN+U+rVV10 single point with independent-particle optics (18 atoms, 160 k-points, 80-point k-mesh for the optics, 152 bands, k·p interpolation between the k-points, spin-polarised): 77 s on 16 vCPUs (AMD EPYC).", "r²SCAN+U+rVV10 single point with independent-particle optics (18 atoms, 160 k-points, 1 k-point for the optics, 40 empty bands, spin-polarised): 60 s on 16 vCPUs (Intel Xeon).", "Together these used 45 vCPU-minutes."]}}